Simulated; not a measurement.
{"formula": "SrCo(PO4)2", "space_group": "R-3", "property": "Bader charges", "method": {"name": "r²SCAN+U (U = 2.3 eV on Co), with Bader's analysis of the density", "program": "our DFT code", "known_error": "In our tests on over 100 crystals, our DFT code's and VASP's mean charges of an element differed by 0.01 e in the median, and by about 0.3 e at most, in perchlorates, where our DFT code's match a calculation with all the electrons."}, "notes": ["Sites are numbered by element in the order of the structure's list, and are given only where an element's atoms differ by 0.05 e or more.", "A Bader charge is not an oxidation state: in a salt it's usually smaller, and in an alloy it also counts how the atoms share the space.", "Our own script averages the atoms' charges, and gives any maximum of the density on a bond between two like atoms of a non-metal or metalloid to those atoms.", "The remaining notes are on the crystal's structure and ground state.", "In our tests on oxides, the gap in r²SCAN with a U missed measured ones by 0.5 eV on average, and was about as often too wide as too narrow.", "r²SCAN+U can choose the wrong magnetic order, or give one to a crystal that really has none."], "values": {"mean_charges_e": {"Sr": 1.73, "Co": 1.82, "P": 3.86, "O": -1.41}, "charges_of_unlike_sites_e": {"O1": -1.53, "O2": -1.37}, "mean_basin_volumes_Å3": {"Sr": 17.5, "Co": 6.5, "P": 2.8, "O": 13.2}}, "structure": {"cell": {"a": 4.648, "c": 21.662}, "sites": [["Sr", "3a", 0, 0, 0], ["Co", "3b", 0, 0, 0.5], ["P", "6c", 0, 0, 0.2385], ["O", "6c", 0, 0, 0.3086], ["O", "18f", 0.0034, 0.3615, 0.8843]], "relaxed_in": "r²SCAN+U (U = 2.3 eV on Co)", "starting_structure": "a calculated one from the Alexandria database"}, "ground_state": {"method": "r²SCAN+U", "program": "our DFT code", "energy_above_hull_meV_per_atom": 117, "magnetic_order": "antiferromagnetic"}, "run_times": {"this_property": ["Our DFT code, r²SCAN+U single point with Bader charges (24 atoms, 196 k-points, spin-polarised): 49 s on 16 vCPUs (AMD EPYC)."]}}